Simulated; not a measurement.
{"formula": "Sr2Ge", "space_group": "Pnma", "property": "lattice thermal conductivity", "of": {"temperature_K": 600}, "method": {"name": "the phonons' Boltzmann equation with three-phonon, four-phonon and isotope scattering, and wave-like tunnelling between branches, on forces from r²SCAN", "program": "The DFT code, phono3py 4.13 and FourPhonon 1.3, with our own scripts for the force constants", "known_error": "In our test of r²SCAN near 300 K on 7 crystals with such strongly damped phonons, it was typically a factor of 1.4 from the measured value, and mostly too low."}, "notes": ["The conductivity is a mean over directions, for the perfect lattice as it is at 0 K, whether or not that survives to this temperature.", "The force constants were fitted to the forces in 118 randomly displaced supercells, with Born charges found by perturbation theory with r²SCAN.", "The strongest bonds set the cubic forces' share, which says little of a loosely held atom.", "The carriers' medians are weighted by the heat that each mode carries, and that of the free path needn't be the product of the other two. These medians follow whichever modes still carry the heat, so more scattering can raise them.", "Branches are counted from the lowest at each wavevector.", "The phonons' mesh has 637 wavevectors, and a listed mode's share of the heat is that of all its equivalent wavevectors together. The modes nearest Γ also stand for the longer waves that the mesh misses, so their shares, and those of the lowest frequencies, depend on the mesh. The four-phonon rates are sampled at random, so the lifetime and share of a mode that is scattered mostly that way can be far off.", "Tunnelling between branches is in the conductivity, and is left out of the shares of the heat and of the medians.", "The grains' walls are taken to scatter every phonon. The values by axis within one grain have the bulk crystal's tunnelling.", "An element's sites are numbered in the order in which the structure lists them.", "Wavevectors q are in the reciprocal axes of the conventional cell."], "caution": "Some of these results are doubtful; see the notes after them.", "values": {"conductivity_W_per_m_K": 0.71, "conductivity_by_axis_W_per_m_K": {"a": 0.68, "b": 0.7, "c": 0.75}, "isotopically_pure_conductivity_W_per_m_K": 0.71, "conductivity_in_100_nm_grains_W_per_m_K": 0.65, "conductivity_by_axis_within_one_100_nm_grain_W_per_m_K": {"a": 0.63, "b": 0.64, "c": 0.68}, "frequency_below_which_heat_is_carried_in_100_nm_grains_cm-1": {"50%": 43, "90%": 117}, "percent_of_heat_by_the_lowest_three_branches_in_100_nm_grains": 54, "lattice_thermal_diffusivity_mm2_per_s": 0.58, "isochoric_heat_capacity_MJ_per_m3_K": 1.22, "heat_carriers": {"median_free_path_nm": 4.9, "median_speed_km_per_s": 1.7, "median_lifetime_ps": 2.6, "percent_of_heat_capacity_that_carries_half_the_heat": 1.6}, "frequency_below_which_heat_is_carried_cm-1": {"50%": 39, "90%": 114}, "percent_of_heat_by_frequency_cm-1": {"0 to 20": 24, "20 to 40": 29, "40 to 60": 15, "60 to 80": 9, "80 to 100": 9, "100 to 120": 7, "120 to 140": 5, "over 140": 3}, "percent_of_heat_by_branch": {"1": 16, "2": 19, "3": 24, "4": 4, "5": 4, "6": 2, "7 to 36": 32}, "modes_that_carry_the_most_heat": [{"branch": 3, "at": "q = (0, 0, 1/7)", "equivalent_wavevectors": 2, "frequency_cm-1": 18, "speed_km_per_s": 3.6, "lifetime_ps": 20, "percent_of_heat": 3.0}, {"branch": 3, "at": "q = (0, 1/13, 0)", "equivalent_wavevectors": 2, "frequency_cm-1": 18, "speed_km_per_s": 3.6, "lifetime_ps": 18, "percent_of_heat": 2.7}, {"branch": 3, "at": "q = (1/7, 1/13, 1/7)", "equivalent_wavevectors": 8, "frequency_cm-1": 33, "speed_km_per_s": 3.4, "lifetime_ps": 4.7, "percent_of_heat": 2.1}, {"branch": 3, "at": "q = (0, 1/13, 1/7)", "equivalent_wavevectors": 4, "frequency_cm-1": 25, "speed_km_per_s": 3.5, "lifetime_ps": 8.5, "percent_of_heat": 2.1}, {"branch": 3, "at": "q = (1/7, 0, 1/7)", "equivalent_wavevectors": 4, "frequency_cm-1": 26, "speed_km_per_s": 3.3, "lifetime_ps": 8.7, "percent_of_heat": 2.1}, {"branch": 3, "at": "q = (1/7, 0, 0)", "equivalent_wavevectors": 2, "frequency_cm-1": 19, "speed_km_per_s": 3.2, "lifetime_ps": 13, "percent_of_heat": 1.9}, {"branch": 3, "at": "q = (1/7, 1/13, 0)", "equivalent_wavevectors": 4, "frequency_cm-1": 29, "speed_km_per_s": 3.7, "lifetime_ps": 4.9, "percent_of_heat": 1.5}, {"branch": 2, "at": "q = (1/7, 1/13, 0)", "equivalent_wavevectors": 4, "frequency_cm-1": 15, "speed_km_per_s": 1.8, "lifetime_ps": 19, "percent_of_heat": 1.4}], "heat_capacity_weighted_anharmonic_linewidth_percent_of_frequency": 5.7, "cubic_forces_at_classical_thermal_displacements_percent_of_harmonic": 26, "four_phonon_percent_of_heat_carrying_phonons_scattering": 16, "tunnelling_percent_of_conductivity": 34}, "structure": {"cell": {"a": 8.161, "b": 5.166, "c": 9.586}, "sites": [["Sr", "4c", 0.018, 0.25, 0.1737], ["Sr", "4c", 0.1502, 0.25, 0.5793], ["Ge", "4c", 0.2533, 0.25, 0.8994]], "relaxed_in": "r²SCAN", "starting_structure": "a measured one from the Crystallography Open Database"}, "ground_state": {"method": "r²SCAN", "program": "dft", "energy_above_hull_meV_per_atom": 0, "magnetic_order": "none"}, "notes_on_the_results": {"notes": ["The conductivity would be 13% higher without four-phonon scattering, and unchanged in the relaxation-time approximation.", "Our own correction for the longest sound waves, which phono3py's mesh samples poorly, gives 8% of the conductivity.", "Tunnelling isn't calculated again for the mean values without four-phonon scattering, with one isotope of each element and in grains, but is held at 0.24 W/(m K).", "By the fitted force constants, the lowest optical mode at Γ is 55 cm⁻¹, moving the atoms mostly along b, with 64% of its kinetic energy on Sr (48% on Sr1 and 16% on Sr2) and 36% on Ge; and the lowest mode of the waves that double the cell, at q = (0, 0, 1/2), is 32 cm⁻¹, moving the atoms mostly along b, with 73% of its kinetic energy on Sr (44% on Sr1 and 29% on Sr2) and 27% on Ge. Under 40 cm⁻¹ the fit can be off by tens of cm⁻¹, and can hide a weak instability.", "At 600 K its phonons are strongly damped. Heat then also shifts their frequencies, which is left out, and can change the value by a third or more.", "A separate calculation of its harmonic spectrum, by frozen waves, found no imaginary mode at its own wavevectors.", "The remaining notes are on the crystal's structure and ground state.", "At its size, the gap in r²SCAN is typically 20 to 40% too narrow, by our tests, and can be under half the real one."]}, "run_times": {"this_property": ["Drawing of randomly displaced supercells: 2 s on 4 vCPUs (Intel Xeon).", "r²SCAN single point, 122 runs: from 9 s (36 atoms, 8 k-points) to 49 s (60 atoms, 8 k-points) on 16 vCPUs, summing to 38 min.", "r²SCAN DFPT permittivity and Born charges with their ground state (12 atoms, 108 k-points, further k-points of its own for the field's response): 83 s on 16 vCPUs (AMD EPYC).", "phono3py and FourPhonon, phonon Boltzmann transport with three-phonon scattering and randomly sampled four-phonon processes, after a fit of force constants to given forces (12 atoms, 637 three-phonon q-points): 2.4 min on 16 vCPUs (AMD EPYC).", "Together these used 11 vCPU-hours."]}}